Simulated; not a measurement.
{"formula": "Cs2PuBr5Cl", "space_group": "Cm", "property": "altermagnetism and spin splitting", "method": {"name": "r²SCAN+U (U = 1 eV on Pu)", "program": "dft", "known_error": "Its classing of a given order agreed with a second analysis for all 137 antiferromagnets in our tests, so it is as sure as the calculated order and structure."}, "notes": ["These values belong to the calculated collinear order, which may well not be the real one, and another order would have others.", "The values leave out spin–orbit coupling.", "The remaining notes are on the crystal's structure and ground state.", "The moments on plutonium are the spins alone, without the orbital moment, which opposes the spin and is usually as large or larger. The real moments on plutonium, and their order, may be quite different, or they may vanish.", "An order of f orbitals can distort a crystal far more here than it really does.", "r²SCAN+U can choose the wrong magnetic order, or give one to a crystal that really has none."], "caution": "The crystal's structure or ground state is in some doubt; see the notes after the results.", "structure": {"cell": {"a": 13.516, "b": 7.815, "c": 7.933, "beta": 125.1}, "sites": [["Cs", "2a", 0, 0, 0], ["Cs", "2a", 0.498, 0, 0.4881], ["Pu", "2a", 0.2472, 0, 0.7392], ["Br", "2a", 0.4969, 0, 0.9995], ["Br", "4b", 0.2468, 0.2464, 0.9888], ["Br", "4b", 0.2518, 0.2475, 0.4949], ["Cl", "2a", 0.0133, 0, 0.4918]], "relaxed_in": "r²SCAN+U (U = 1 eV on Pu)", "starting_structure": "a calculated one from the Alexandria database"}, "values": {"is_altermagnet": false, "largest_spin_moment_within_a_sphere_μB": 3.93}, "ground_state": {"method": "r²SCAN+U", "program": "dft", "energy_above_hull_meV_per_atom": 2, "magnetic_order": "antiferromagnetic", "kind_of_order_is_decided_in_this_method": false}, "notes_on_the_results": {"notes": ["In the calculated order, spins are opposed in 2/3 of the Pu–Pu pairs at 7.81 Å and in none at 7.89 Å. The real crystal's pattern can be another.", "It isn't an altermagnet, since a translation takes one spin's atoms to the other's, which makes the two spins' bands the same at every k-point. None of the orders that were searched is one.", "The remaining notes are on the crystal's structure and ground state.", "The crystal's relaxation began in space group I4mm with 9 atoms in the primitive cell, and didn't keep that symmetry.", "The magnetic order is undecided, since the lowest states are too close to rank with confidence. The spins lie 7.8 Å or more apart and hardly couple, so they would be paramagnetic at all but the lowest temperatures.", "The gap depends on the order: in r²SCAN+U and on the same k-points, another state, with a net moment of 4.0 μB per formula unit, has a gap that is 0.08 eV narrower."]}}